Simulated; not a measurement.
{"formula": "Cs2Ag2SnTe4", "space_group": "Fmm2", "property": "refractive index and optical absorption", "method": {"name": "r²SCAN+rVV10 by independent particles, moved to HSE06's gap, without excitons, local fields, phonons or spin–orbit coupling", "program": "dft", "known_error": "In our tests on 54 crystals with direct gaps over 1.2 eV, it missed the refractive index measured below the gap by 3% on average, while Abbe numbers were about a quarter too high, and absorption near the edge was often only half the measured."}, "notes": ["If p, d or f levels of Te form a band edge, spin–orbit coupling mixes them, which can brighten a weak or forbidden transition, though not one that parity forbids, and can shrink the spread between polarisations.", "The onsets share the error of HSE06's gap. In our tests on 80 compounds of Cu or Ag, HSE06 missed the measured gap by 0.35 eV on average, and was usually too narrow.", "Coordinates of k are in the reciprocal axes of the conventional cell.", "The remaining notes are on the crystal's structure and ground state.", "r²SCAN+rVV10 puts Cu's and Ag's filled d levels too high, so such a compound's gap is typically 0.6 to 1.1 eV too narrow, and can close."], "values": {"refractive_index_at_long_wavelengths": 2.73, "electronic_permittivity": 7.45, "refractive_index_at_589_nm": 3.8, "refractive_index_at_589_nm_by_polarisation": {"along a": 3.94, "along b": 3.08, "along c": 4.28}, "birefringence_at_long_wavelengths": 0.391, "birefringence_at_589_nm": 1.203, "abbe_number": null, "onset_of_direct_absorption_at_1_per_μm_eV": 1.71, "onset_above_band_gap_eV": 0.46, "onset_of_direct_absorption_at_10_per_μm_eV": 2.04, "direct_absorption_at_589_nm_per_μm": 17, "efficiency_of_an_ideal_solar_cell_0.5_μm_thick_by_direct_absorption_percent": 21.8}, "structure": {"cell": {"a": 12.616, "b": 13.203, "c": 7.674}, "sites": [["Cs", "8b", 0.25, 0.25, 0], ["Ag", "8d", 0.1144, 0, 0.0877], ["Sn", "4a", 0, 0, 0.5166], ["Te", "8c", 0, 0.1588, 0.2741], ["Te", "8d", 0.1741, 0, 0.7381]], "relaxed_in": "r²SCAN+rVV10", "starting_structure": "a calculated one, made by putting other elements into a structure from the Materials Project or the Crystallography Open Database and relaxing it with the learned potential PET-OMat"}, "ground_state": {"method": "r²SCAN+rVV10", "program": "dft", "energy_above_hull_meV_per_atom": 0, "magnetic_order": "none"}, "notes_on_the_results": {"notes": ["Every transition is moved up by 0.48 eV, which makes the least direct gap 1.25 eV, as in HSE06. That is also its band gap.", "The transition across r²SCAN+rVV10's least direct gap, at the zone-boundary point k = (1, 1, 0), is forbidden or nearly so: its Kane energy 2|p|²/m is under 0.01 eV. The first transition at that point whose mean Kane energy is 1 eV or more lies 2.04 eV higher.", "Direct absorption that is under 1 per μm, but can still matter in a thick piece, begins at the least direct gap of 1.25 eV.", "Some polarisation reaches 1 per μm at 1.61 eV, and at 1.79 eV all of them do, a spread of 0.18 eV. By axis, it is first reached at 1.61 eV along a, 1.72 eV along b and 1.79 eV along c.", "Up to 8 eV, the mean ε₂, smoothed by 0.1 eV, has peaks of 7.9 at 2.2 eV and 9.7 at 4.7 eV.", "Light of 589 nm lies above the direct gap, so the index there is the real part of a complex one, which we haven't tested and which can change fast with the wavelength. The mean index doesn't rise from 656 nm to 486, where it is 3.41 and 2.46, so it has no Abbe number.", "Sunlight (AM1.5G) offers 37.6 mA/cm² above the band gap of 1.25 eV, of which a film 500 nm thick on a mirror, with no reflection at its front, absorbs 25.2. With only the radiative loss of a perfect absorber with that gap, a film's efficiency would be 21.8%.", "Spin–orbit coupling, which is left out, narrows the band gap by 0.13 eV, but hardly changes the least direct one."]}, "run_times": {"this_property": ["HSE06 single point with band energies (9 atoms, 45 k-points, bands at 5 k-points): 35 s on 16 vCPUs (Intel Xeon 6975P-C).", "HSE06 single point (9 atoms, 45 k-points): 16 s on 16 vCPUs (AMD EPYC).", "r²SCAN+rVV10 single point with independent-particle optics (9 atoms, 96 k-points, 48-point k-mesh for the optics, 122 bands, k·p interpolation between the k-points): 65 s on 4 vCPUs (Intel Xeon).", "r²SCAN+rVV10 single point with independent-particle optics (9 atoms, 96 k-points, 1 k-point for the optics, 16 empty bands): 46 s on 4 vCPUs (Intel Xeon).", "Together these used 21 vCPU-minutes."]}}